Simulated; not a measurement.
{"formula": "FeF2", "space_group": "P4_2/mnm", "property": "relaxed structure and ground state", "method": {"name": "r²SCAN", "program": "ABINIT 10.8.3", "in_general": "The crystal is relaxed with density functional theory in ABINIT, a plane-wave PAW code, using r²SCAN, a meta-GGA functional, with spin. DFT starts from a learned potential's guess (PET-MAD or PET-OMat) where that lies near the starting structure, and from the starting structure too where the guess goes far. A few collinear magnetic orders are tried wherever a moment survives, and the relaxation keeps the starting symmetry unless such an order lowers it. All this is at 0 K, for perfectly ordered crystals, without zero-point energy, spin–orbit coupling, a Hubbard U or long-range dispersion forces. ABINIT's PAW files are the JTH set, which was made with PBE.", "caveats": ["With this program's PAW files, the formation energies of some oxides, nitrides and fluorides lay 0.04 to 0.07 eV per atom from another program's in tests."]}, "values": {"volume_Å3_per_atom": 12.01, "density_g_per_cm3": 4.32, "formation_energy_eV_per_atom": -2.354, "band_gap_eV": 1.22, "least_direct_gap_eV": 1.22, "magnetic_order": "antiferromagnetic", "net_spin_moment_μB_per_formula_unit": 0.0, "largest_atomic_spin_moment_μB": 3.39}, "structure": {"cell": {"a": 4.652, "c": 3.331}, "sites": [["Fe", "2a", 0, 0, 0], ["F", "4f", 0.3009, 0.3009, 0]], "relaxed_in": "r²SCAN", "starting_structure": "a measured one from the Crystallography Open Database", "before_relaxation": {"space_group": "P4_2/mnm", "cell": {"a": 4.695, "c": 3.31}, "sites": [["Fe", "2a", 0, 0, 0], ["F", "4f", 0.301, 0.301, 0]]}}, "measured": ["Measured at an unlisted temperature: a = 4.695 Å and c = 3.310 Å (Baur and Khan, Acta Crystallographica B, 1971; COD 9007536). The relaxed volume is 1.2% smaller. In the measured cell, the relaxed fractional coordinates put every atom within 0.01 Å of its measured place."], "notes_on_the_results": {"notes": ["Relaxed FeF₂: space group P4_2/mnm, 6 atoms in the primitive cell, 12.01 Å³ per atom, 4.32 g/cm³", "Neighbours: Fe has 6 F (2 at 1.98 and 4 at 2.12 Å) [FeF₆ octahedron, angles 76 to 104°]. F has 3 Fe (1 at 1.98 and 2 at 2.12 Å). The shortest Fe–Fe distance is 3.33 Å.", "Formation energy: −2.354 eV per atom, from ferromagnetic bcc Fe (space group Im-3m) and F₂ molecules.", "Magnetism: antiferromagnetic, with no net moment. Spins are parallel out to 3.33 Å, and opposed in all of the Fe–Fe pairs at 3.69 Å and in none at 4.65 Å. The spins form alternating (100) layers, 2.3 Å apart. The moments within atomic spheres, whose radii are about 0.4 of each atom's shortest bond and so grow with it, are Fe ±3.39 μB.", "This is the lowest state found from eight collinear starts (one more did not converge). On the structure relaxed from parallel spins, rougher runs with fewer k-points give the states these energies in meV per Fe, by the share of Fe–Fe pairs that are opposed: this order (none at 3.35 Å, all at 3.69 Å and none at 4.65 Å), −34; none at 3.35 Å, half at 3.69 Å and all at 4.65 Å, −15.5; half at 3.35 Å, half at 3.69 Å and half at 4.65 Å, −15.5; all at 3.35 Å, half at 3.69 Å and none at 4.65 Å, −14.9; parallel, 0. With each relaxed and with the full k-points, this state lies 34 meV per Fe below parallel spins. The list leaves out further states, from −14.8 up.", "Band gap (r²SCAN): 1.22 eV, direct, at A. The valence bands are as high at a point near k = (0.33, 0.33, 0.5), to within 0.01 eV. Here k is in the reciprocal axes of the conventional cell."]}, "run_times": {"this_calculation": ["ABINIT, r²SCAN single point, 14 runs: from 28 s (6 atoms, 54 k-points, light settings) to 1.7 h (24 atoms, 16 k-points, spin-polarised, light settings) on 16 vCPUs, summing to 5.2 h.", "The learned potential PET-OMat, finite-difference Hessian to precondition DFT's relaxation, 2 runs (6 atoms): 7 to 8 s each on 4 vCPUs.", "ABINIT, r²SCAN relaxation, 2 runs (6 atoms, spin-polarised): 6.0 min (175 k-points, 3 steps) and 31 min (576 k-points, 2 steps) on 16 vCPUs.", "ABINIT, r²SCAN single point, with its SCF unconverged, 2 runs (12 atoms, 32 k-points, spin-polarised, light settings): 60 to 82 min each on 16 vCPUs.", "ABINIT, check of an input that wasn't run, unfinished: 1 s on 16 vCPUs (Intel Xeon).", "ABINIT, r²SCAN single point with band energies, 3 runs (6 atoms, 576 k-points, spin-polarised): from 11 min to 44 min (both of those: bands at 152 k-points) on 16 vCPUs (Intel Xeon), summing to 82 min.", "Together these used 153 vCPU-hours."]}}